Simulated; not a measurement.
{"subject": "Diffusion of Se along the Σ3 (111)[1-10] symmetric tilt boundary of Cu (fcc)", "series": ["Solutes and the host's own atoms diffusing along the Σ3 (111)[1-10] symmetric tilt boundary of Cu (fcc), in which the moving element changes", "Diffusion of Se along grain boundaries of Cu (fcc), in which the boundary changes", "Diffusion of Se along the Σ3 (111)[1-10] symmetric tilt boundary of metals, in which the host changes"], "method": "Plane-wave PAW r²SCAN, at a cutoff of 450 eV, with no spin–orbit coupling, zero-point energy, tunnelling or entropy. The periodic cell has 144 sites and one defect, 8.8 Å from its images. Its size is fixed, as are the atoms at its second boundary, 12.4 Å away. The perfect crystal's cell has 108 sites, and meshes that are about as dense. A learned potential proposed the defect's forms and the hops between them, some of several atoms at once, within about 4.5 Å of the boundary. An optimiser of ours then relaxed on r²SCAN's forces the forms that might be lowest, and the forms and saddles of the lowest routes, aiming at 0.03 eV/Å, on 6 k-points and with a Gaussian smearing of 0.25 eV. Those runs had no spin. Hops in which atoms pass from site to site in a ring round the cell were left out. Each relaxed hop was traced from end to end, in steps that move no atom by more than about 1 Å, so a short one may have no points but its ends and its top. No frequencies were calculated. Each energy is a single point on 35 k-points, with a search for lower electronic states, extrapolated from a smearing of 0.15 eV. There the program solves a few k-points and interpolates to the rest, and the search's trials take a coarser mesh. The other methods are such single points on r²SCAN's deciding structures, on 35 k-points, scaled to their own volume of Cu: PBEsol (360 eV, lengths × 0.9964) and RPBE (360 eV, lengths × 1.0269). Lengths, charges and moments are r²SCAN's. A route is a chain of hops that carries Se on without end, at least partly along the named direction, and its migration barrier is its highest point over that defect's lowest form. A guest and its vacancy or extra atom travel together, within about half the cell's width, so routes on which they part are left out. Each activation energy counts from the lowest state in its own cell, so where the boundary binds the mover it can have a higher one than the crystal and still carry more. An activation energy adds the cost of forming that defect from the lowest state of Se in the same cell, with the host's atoms taken from or given to the perfect crystal.", "known_errors": "In random cases without a gap, a second search, twice as hard and on another potential, changed the easiest direction's value by 0.03 eV on average (2% of the mean value), and by over 0.1 eV in 4 of 32, and the other direction's by 0.02 eV on average (1% of the mean value), and by over 0.1 eV in 3 of 32. In tests, mostly of metals' grain boundaries, a new search in a cell of about twice the area changed the easiest direction's value by 0.15 eV on average (8% of the mean value), and by over 0.1 eV in 7 of 12, and the other direction's by 0.13 eV on average (6% of the mean value), and by over 0.1 eV in 3 of 11. One ordered boundary or interface at 0 K isn't a real one, which is more disordered and has many routes.", "lab_check": "This sort missed its lab check, of activation energies in metals. Differences between guests in one metal were off by 0.41 eV, or 148% of their measured size. Differences between metals' self-diffusion were off by 0.50 eV, or 54% of their measured size. Most guests' measurements are of the triple product, which includes segregation, and were compared with the route's top over the guest in the perfect crystal. The median of three of our higher-energy boundaries stood for a polycrystal. Each was taken in its easiest direction, though a real polycrystal needs the harder ones too.", "clean_boundary": {"method": "r²SCAN", "crystal": "fcc", "sigma": 3, "disorientation_deg": 60.0, "energy_J_m2": 0.024, "excess_volume_A": -0.0, "work_of_separation_J_m2": 3.15, "roomiest_hole_radius_A": 1.79, "roomiest_hole_radius_in_the_bulk_A": 1.79, "repeat_in_coincidence_cells": 1, "found_by": "A search of 3,379 trials on interatomic potentials, ranked by the learned PET-MAD, varied the grains' slide, the boundary's number of atoms and its repeat, at the crystal's composition. r²SCAN relaxed the lowest candidates, and this is the lowest of those that ended soundly, or the simplest that ties with it."}, "in_the_perfect_crystal": [{"defect": "Se on a site", "searched": {"PET-MAD": {"starts": 5, "forms": 1}, "r²SCAN": {"forms": 1}}, "forms": [{"form": "A", "Se": {"neighbours_A": {"Cu": [2.59, 2.59, 2.59, 2.59, 2.59, 2.59, 2.59, 2.59, 2.59, 2.6, 2.6, 2.6]}, "next_atom_beyond_those_A": 3.6, "Voronoi_volume_A3": 12.3, "from_the_nearest_Cu_site_A": 0.0, "Bader_charge_e": -0.54}, "over_the_lowest_form_eV": {"r²SCAN": 0.0}}], "lowest_form_over_the_lowest_state_of_Se_here_eV": {"r²SCAN": 0.0, "PBEsol": 0.0, "RPBE": 0.0}}, {"defect": "Se in place of Cu, with one Cu vacancy", "searched": {"PET-MAD": {"starts": 20, "forms": 5, "paths": 9}, "r²SCAN": {"forms": 1, "paths": 2, "further_tops_looked_at": 1}}, "forms": [{"form": "A", "Se": {"neighbours_A": {"Cu": [2.5, 2.5, 2.51, 2.51, 2.58, 2.6, 2.68, 2.68, 2.69, 2.69, 2.73]}, "next_atom_beyond_those_A": 3.45, "Voronoi_volume_A3": 13.5, "from_the_nearest_Cu_site_A": 0.19, "Bader_charge_e": -0.53}, "emptiest_Cu_site_before_it_was_emptied": {"neighbours_A": {"Cu": [2.53, 2.53, 2.53, 2.53, 2.53, 2.53, 2.53, 2.53, 2.53, 2.53, 2.53, 2.53]}, "next_atom_beyond_those_A": 3.58, "Voronoi_volume_A3": 11.4}, "nearest_atom_to_that_site_now_A": 2.33, "Se_to_that_A": 2.33, "over_the_lowest_form_eV": {"r²SCAN": 0.0}}], "lowest_form_over_the_lowest_state_of_Se_here_eV": {"r²SCAN": 0.7, "PBEsol": 0.83, "RPBE": 0.62}, "main_hops": [{"hop": 1, "between_forms": ["A", "A"], "atoms_that_move_A": [["Se", 2.14]], "Se_at_the_top": {"neighbours_A": {"Cu": [2.36, 2.36, 2.36, 2.36, 2.79, 2.79, 2.8, 2.81]}, "next_atom_beyond_those_A": 3.35, "Voronoi_volume_A3": 15.1, "Bader_charge_e": -0.49}, "top_over_its_two_ends_eV": {"r²SCAN": [0.35, 0.35]}, "top_over_the_lowest_form_eV": {"r²SCAN": 0.35}}, {"hop": 2, "between_forms": ["A", "A"], "atoms_that_move_A": [["Cu", 2.59]], "Cu_at_the_top": {"neighbours_A": {"Cu": [2.29, 2.36, 2.37, 2.65, 2.65, 2.87, 2.88], "Se": [2.34]}, "next_atom_beyond_those_A": 3.24, "Voronoi_volume_A3": 14.6, "Bader_charge_e": 0.15}, "top_over_its_two_ends_eV": {"r²SCAN": [0.88, 0.88]}, "top_over_the_lowest_form_eV": {"r²SCAN": 0.88}}], "lowest_route_in_any_direction": {"hops_in_a_repeat": 4, "repeat_A": 2.53, "highest_hop": 2, "migration_barrier_eV": {"r²SCAN": 0.88, "PBEsol": 0.9, "RPBE": 0.76}}}, {"defect": "Se as an interstitial, or on a site beside an interstitial Cu atom", "not_calculated": "The learned potential put this defect's forms, and any routes that it found, over 1 eV above another's."}], "at_the_boundary": [{"defect": "Se on a site", "searched": {"PET-MAD": {"starts": 15, "forms": 3}, "r²SCAN": {"forms": 3}}, "forms": [{"form": "A", "Se": {"height_A": 2.05, "neighbours_A": {"Cu": [2.58, 2.58, 2.58, 2.58, 2.59, 2.59, 2.59, 2.59, 2.59, 2.6, 2.6, 2.61]}, "next_atom_beyond_those_A": 3.6, "Voronoi_volume_A3": 12.3, "from_the_nearest_Cu_site_A": 0.02, "Bader_charge_e": -0.53}, "over_the_lowest_form_eV": {"r²SCAN": 0.0}}, {"form": "B", "Se": {"height_A": 4.11, "neighbours_A": {"Cu": [2.58, 2.58, 2.58, 2.59, 2.59, 2.59, 2.59, 2.6, 2.6, 2.6, 2.6, 2.6]}, "next_atom_beyond_those_A": 3.6, "Voronoi_volume_A3": 12.3, "from_the_nearest_Cu_site_A": 0.02, "Bader_charge_e": -0.53}, "over_the_lowest_form_eV": {"r²SCAN": 0.08}}], "lowest_form_over_the_lowest_state_of_Se_here_eV": {"r²SCAN": 0.0, "PBEsol": 0.0, "RPBE": 0.0}}, {"defect": "Se in place of Cu, with one Cu vacancy", "searched": {"PET-MAD": {"starts": 59, "forms": 27, "paths": 85}, "r²SCAN": {"forms": 7, "paths": 3, "further_tops_looked_at": 13}}, "forms": [{"form": "A", "Se": {"height_A": 0.17, "neighbours_A": {"Cu": [2.5, 2.5, 2.5, 2.5, 2.59, 2.59, 2.66, 2.67, 2.67, 2.72, 2.72]}, "next_atom_beyond_those_A": 3.45, "Voronoi_volume_A3": 13.5, "from_the_nearest_Cu_site_A": 0.2, "Bader_charge_e": -0.53}, "emptiest_Cu_site_before_it_was_emptied": {"height_A": 2.07, "neighbours_A": {"Cu": [2.53, 2.53, 2.53, 2.53, 2.53, 2.53, 2.53, 2.53, 2.53, 2.53, 2.53, 2.53]}, "next_atom_beyond_those_A": 3.57, "Voronoi_volume_A3": 11.4}, "nearest_atom_to_that_site_now_A": 2.33, "Se_to_that_A": 2.33, "over_the_lowest_form_eV": {"r²SCAN": 0.0}}, {"form": "B", "Se": {"height_A": 1.89, "neighbours_A": {"Cu": [2.5, 2.5, 2.5, 2.5, 2.59, 2.59, 2.66, 2.66, 2.7, 2.7, 2.74]}, "next_atom_beyond_those_A": 3.45, "Voronoi_volume_A3": 13.5, "from_the_nearest_Cu_site_A": 0.21, "Bader_charge_e": -0.53}, "emptiest_Cu_site_before_it_was_emptied": {"height_A": 0.0, "neighbours_A": {"Cu": [2.53, 2.53, 2.53, 2.53, 2.53, 2.53, 2.53, 2.53, 2.53, 2.53, 2.53, 2.53]}, "next_atom_beyond_those_A": 3.58, "Voronoi_volume_A3": 11.4}, "nearest_atom_to_that_site_now_A": 2.32, "Se_to_that_A": 2.32, "over_the_lowest_form_eV": {"r²SCAN": 0.03}}, {"form": "C", "Se": {"height_A": 2.05, "neighbours_A": {"Cu": [2.5, 2.5, 2.5, 2.51, 2.59, 2.6, 2.67, 2.68, 2.69, 2.69, 2.71]}, "next_atom_beyond_those_A": 3.46, "Voronoi_volume_A3": 13.5, "from_the_nearest_Cu_site_A": 0.18, "Bader_charge_e": -0.53}, "emptiest_Cu_site_before_it_was_emptied": {"height_A": 2.07, "neighbours_A": {"Cu": [2.53, 2.53, 2.53, 2.53, 2.53, 2.53, 2.53, 2.53, 2.53, 2.53, 2.53, 2.53]}, "next_atom_beyond_those_A": 3.57, "Voronoi_volume_A3": 11.4}, "nearest_atom_to_that_site_now_A": 2.35, "Se_to_that_A": 2.35, "over_the_lowest_form_eV": {"r²SCAN": 0.03}}, {"form": "D", "Se": {"height_A": 3.94, "neighbours_A": {"Cu": [2.49, 2.49, 2.5, 2.5, 2.59, 2.59, 2.68, 2.68, 2.7, 2.7, 2.75]}, "next_atom_beyond_those_A": 3.44, "Voronoi_volume_A3": 13.6, "from_the_nearest_Cu_site_A": 0.22, "Bader_charge_e": -0.53}, "emptiest_Cu_site_before_it_was_emptied": {"height_A": 2.07, "neighbours_A": {"Cu": [2.53, 2.53, 2.53, 2.53, 2.53, 2.53, 2.53, 2.53, 2.53, 2.53, 2.53, 2.53]}, "next_atom_beyond_those_A": 3.57, "Voronoi_volume_A3": 11.4}, "nearest_atom_to_that_site_now_A": 2.31, "Se_to_that_A": 2.31, "over_the_lowest_form_eV": {"r²SCAN": 0.07}}, {"form": "E", "Se": {"height_A": 4.12, "neighbours_A": {"Cu": [2.49, 2.49, 2.5, 2.51, 2.59, 2.6, 2.67, 2.68, 2.69, 2.7, 2.71]}, "next_atom_beyond_those_A": 3.45, "Voronoi_volume_A3": 13.5, "from_the_nearest_Cu_site_A": 0.19, "Bader_charge_e": -0.53}, "emptiest_Cu_site_before_it_was_emptied": {"height_A": 4.13, "neighbours_A": {"Cu": [2.53, 2.53, 2.53, 2.53, 2.53, 2.53, 2.53, 2.53, 2.53, 2.53, 2.53, 2.53]}, "next_atom_beyond_those_A": 3.57, "Voronoi_volume_A3": 11.4}, "nearest_atom_to_that_site_now_A": 2.34, "Se_to_that_A": 2.34, "over_the_lowest_form_eV": {"r²SCAN": 0.1}}], "lowest_form_over_the_lowest_state_of_Se_here_eV": {"r²SCAN": 0.68, "PBEsol": 0.82, "RPBE": 0.61}, "main_hops": [{"hop": 1, "between_forms": ["C", "C"], "atoms_that_move_A": [["Se", 2.18]], "Se_at_the_top": {"height_A": 2.04, "neighbours_A": {"Cu": [2.34, 2.35, 2.36, 2.37, 2.77, 2.77, 2.8, 2.8]}, "next_atom_beyond_those_A": 3.36, "Voronoi_volume_A3": 15.0, "Bader_charge_e": -0.5}, "top_over_its_two_ends_eV": {"r²SCAN": [0.37, 0.37]}, "top_over_the_lowest_form_eV": {"r²SCAN": 0.4}}, {"hop": 2, "between_forms": ["one that isn't listed", "C"], "atoms_that_move_A": [["Cu", 2.58]], "Cu_at_the_top": {"height_A": 3.13, "neighbours_A": {"Cu": [2.29, 2.36, 2.38, 2.64, 2.66, 2.87, 2.88], "Se": [2.35]}, "next_atom_beyond_those_A": 3.21, "Voronoi_volume_A3": 14.6, "Bader_charge_e": 0.15}, "top_over_the_lowest_form_eV": {"r²SCAN": 0.87}}, {"hop": 3, "between_forms": ["C", "B"], "atoms_that_move_A": [["Cu", 2.6]], "Cu_at_the_top": {"height_A": 0.99, "neighbours_A": {"Cu": [2.29, 2.36, 2.38], "Se": [2.35]}, "next_atom_beyond_those_A": 2.65, "Voronoi_volume_A3": 14.6, "Bader_charge_e": 0.15}, "top_over_its_two_ends_eV": {"r²SCAN": [0.85, 0.86]}, "top_over_the_lowest_form_eV": {"r²SCAN": 0.88}}], "lowest_route_along_[1-10]": {"hops_in_a_repeat": 6, "repeat_A": {"[1-10]": 1.26, "[11-2]": 2.19}, "highest_hop": 3, "migration_barrier_eV": {"r²SCAN": 0.88, "PBEsol": 0.9, "RPBE": 0.76}}, "lowest_route_along_[11-2]": {"hops_in_a_repeat": 6, "repeat_A": {"[1-10]": 1.26, "[11-2]": 2.19}, "highest_hop": 3, "migration_barrier_eV": {"r²SCAN": 0.88, "PBEsol": 0.9, "RPBE": 0.76}}}, {"defect": "Se as an interstitial, or on a site beside an interstitial Cu atom", "not_calculated": "The learned potential put this defect's forms, and any routes that it found, over 1 eV above another's."}], "result": {"in the perfect crystal": {"carried_in_r²SCAN_by": "Se in place of Cu, with one Cu vacancy", "activation_energy_eV": {"r²SCAN": 1.58, "PBEsol": 1.74, "RPBE": 1.39}}, "along [1-10]": {"carried_in_r²SCAN_by": "Se in place of Cu, with one Cu vacancy", "activation_energy_eV": {"r²SCAN": 1.56, "PBEsol": 1.72, "RPBE": 1.36}}, "along [11-2]": {"carried_in_r²SCAN_by": "Se in place of Cu, with one Cu vacancy", "activation_energy_eV": {"r²SCAN": 1.56, "PBEsol": 1.72, "RPBE": 1.36}}, "segregation_energy_eV_negative_if_bound": {"r²SCAN": -0.01, "PBEsol": -0.01, "RPBE": 0.0}, "easiest_top_over_the_lowest_state_in_the_perfect_crystal_eV": {"r²SCAN": 1.56, "PBEsol": 1.71, "RPBE": 1.36}, "easiest_direction_less_the_perfect_crystal_eV": {"r²SCAN": -0.02, "PBEsol": -0.02, "RPBE": -0.02}, "with_the_segregation_energy_counted": {"about": "That difference plus the segregation energy is the change in the activation energy of the flux of Se, while it's dilute and in equilibrium with the perfect crystal. A strongly bound one soon fills its sites, and then gains less."}, "log10_rates": {"about": "The common logarithm of (kT/h) exp(−E/kT), per second, with that activation energy as E. The prefactor is assumed, and entropies and correlation are left out, so it may be off by a few powers of ten.", "at_100_C": {"easiest direction": {"r²SCAN": -8.2, "PBEsol": -10.3, "RPBE": -5.5, "spread": 4.8}, "perfect crystal": {"r²SCAN": -8.4, "PBEsol": -10.6, "RPBE": -5.9, "spread": 4.7}}, "at_400_C": {"easiest direction": {"r²SCAN": 1.5, "PBEsol": 0.3, "RPBE": 3.0, "spread": 2.7}, "perfect crystal": {"r²SCAN": 1.3, "PBEsol": 0.1, "RPBE": 2.7, "spread": 2.6}}}}, "structures": {"of": "Se in place of Cu, with one Cu vacancy, at the boundary, relaxed in r²SCAN", "cell_A": [[7.5851, -4.3793, 0.0], [7.5851, 4.3793, 0.0], [0.0, 0.0, 24.7719]], "boundary_at_z_A": 12.39, "symbols": "Cu Cu Cu Cu Cu Cu Cu Cu Cu Cu Cu Cu Cu Cu Cu Cu Cu Cu Cu Cu Cu Cu Cu Cu Cu Cu Cu Cu Cu Cu Cu Cu Cu Cu Cu Cu Cu Cu Cu Cu Cu Cu Cu Cu Cu Cu Cu Cu Cu Cu Cu Cu Cu Cu Cu Cu Cu Cu Cu Cu Cu Cu Cu Cu Cu Cu Cu Cu Cu Cu Cu Cu Cu Cu Cu Cu Cu Cu Cu Cu Cu Cu Cu Cu Cu Cu Cu Cu Cu Cu Cu Cu Cu Cu Cu Cu Cu Cu Cu Cu Cu Cu Cu Cu Cu Cu Cu Cu Cu Cu Cu Cu Cu Cu Cu Cu Cu Cu Cu Cu Cu Cu Cu Cu Cu Cu Cu Cu Cu Cu Cu Cu Cu Cu Cu Cu Cu Cu Cu Cu Cu Cu Se", "lowest_form_A": [[1.26, 0.0, 0.0], [3.79, -0.0, 0.0], [5.06, 2.19, 0.0], [5.06, -2.19, 0.0], [6.32, -0.0, 0.0], [7.58, 2.19, 0.0], [7.58, -2.19, 0.0], [8.85, 0.0, 0.0], [10.11, 2.19, 0.0], [10.11, -2.19, 0.0], [11.38, -0.0, 0.0], [13.91, -0.0, 0.0], [1.26, 1.46, 2.07], [2.52, 0.73, 4.13], [1.25, -0.0, 6.19], [1.26, 1.45, 8.26], [2.56, 0.75, 14.5], [1.26, 1.47, 16.52], [1.27, 0.0, 18.59], [2.53, 0.73, 20.65], [1.26, 1.46, 22.71], [3.79, 1.46, 2.07], [5.05, 0.73, 4.13], [3.78, 0.0, 6.2], [3.76, 1.45, 8.28], [5.02, 0.73, 10.3], [3.84, 0.01, 12.38], [5.06, 0.74, 14.46], [3.8, 1.47, 16.53], [3.79, 0.0, 18.58], [5.06, 0.74, 20.65], [3.79, 1.46, 22.71], [5.05, 3.65, 2.07], [6.31, 2.92, 4.12], [5.04, 2.19, 6.19], [5.03, 3.65, 8.25], [6.28, 2.91, 10.3], [5.05, 2.2, 12.38], [6.31, 2.92, 14.46], [5.06, 3.66, 16.52], [5.06, 2.2, 18.58], [6.32, 2.92, 20.65], [5.06, 3.65, 22.71], [5.05, -0.73, 2.07], [6.32, -1.46, 4.12], [5.05, -2.19, 6.19], [5.04, -0.72, 8.25], [6.3, -1.45, 10.3], [5.05, -2.18, 12.38], [6.32, -1.45, 14.46], [5.06, -0.72, 16.52], [5.06, -2.18, 18.58], [6.32, -1.46, 20.65], [5.06, -0.73, 22.71], [6.32, 1.46, 2.06], [7.58, 0.73, 4.12], [6.31, -0.01, 6.19], [6.3, 1.45, 8.25], [7.57, 0.73, 10.3], [6.31, 0.01, 12.38], [7.58, 0.74, 14.46], [6.32, 1.47, 16.52], [6.32, 0.01, 18.59], [7.59, 0.73, 20.64], [6.32, 1.46, 22.71], [7.58, 3.65, 2.06], [8.84, 2.92, 4.13], [7.57, 2.19, 6.18], [7.57, 3.65, 8.24], [8.84, 2.89, 10.26], [7.56, 2.16, 12.38], [8.85, 2.91, 14.47], [7.59, 3.66, 16.52], [7.59, 2.19, 18.58], [8.85, 2.92, 20.65], [7.59, 3.65, 22.71], [7.58, -0.73, 2.06], [8.84, -1.46, 4.13], [7.58, -2.19, 6.18], [7.57, -0.74, 8.24], [8.84, -1.45, 10.3], [7.55, -2.13, 12.38], [8.85, -1.44, 14.47], [7.58, -0.72, 16.52], [7.59, -2.18, 18.58], [8.85, -1.46, 20.64], [7.59, -0.73, 22.71], [8.85, 1.46, 2.06], [10.11, 0.73, 4.12], [8.84, 0.0, 6.19], [8.83, 1.46, 8.24], [10.1, 0.72, 10.3], [8.84, 0.01, 12.38], [10.12, 0.74, 14.46], [8.85, 1.46, 16.52], [8.85, 0.0, 18.58], [10.11, 0.73, 20.65], [8.85, 1.46, 22.71], [10.11, 3.65, 2.07], [11.37, 2.92, 4.13], [10.1, 2.19, 6.18], [10.1, 3.66, 8.26], [11.37, 2.93, 10.3], [10.14, 2.15, 12.37], [11.39, 2.92, 14.47], [10.12, 3.66, 16.52], [10.11, 2.19, 18.58], [11.38, 2.92, 20.64], [10.11, 3.65, 22.71], [10.11, -0.73, 2.07], [11.37, -1.46, 4.13], [10.1, -2.19, 6.2], [10.1, -0.74, 8.25], [11.35, -1.48, 10.3], [10.14, -2.14, 12.38], [11.38, -1.45, 14.46], [10.12, -0.72, 16.52], [10.11, -2.18, 18.58], [11.38, -1.46, 20.65], [10.11, -0.73, 22.71], [11.37, 1.46, 2.06], [12.63, 0.73, 4.12], [11.36, 0.0, 6.19], [11.36, 1.47, 8.24], [12.62, 0.73, 10.3], [11.37, 0.0, 12.38], [12.64, 0.74, 14.46], [11.38, 1.46, 16.52], [11.38, 0.0, 18.59], [12.64, 0.73, 20.64], [11.38, 1.46, 22.71], [13.9, 1.46, 2.06], [15.16, 0.73, 4.12], [13.89, -0.0, 6.18], [13.89, 1.46, 8.24], [15.13, 0.75, 10.26], [13.86, 0.01, 12.38], [15.16, 0.74, 14.47], [13.91, 1.47, 16.52], [13.91, 0.0, 18.58], [15.17, 0.73, 20.65], [13.91, 1.46, 22.71], [1.35, 0.06, 12.21]], "top_of_the_easiest_route_A": [[1.26, 0.0, 0.0], [3.79, 0.0, 0.0], [5.06, 2.19, 0.0], [5.06, -2.19, 0.0], [6.32, 0.0, 0.0], [7.58, 2.19, 0.0], [7.58, -2.19, 0.0], [8.85, 0.0, 0.0], [10.11, 2.19, 0.0], [10.11, -2.19, 0.0], [11.38, 0.0, 0.0], [13.91, 0.0, 0.0], [1.25, 1.45, 2.06], [2.5, 0.72, 4.12], [1.22, -0.02, 6.17], [1.19, 1.46, 8.19], [1.28, 0.02, 12.44], [2.58, 0.76, 14.45], [1.3, 1.49, 16.53], [1.29, 0.02, 18.59], [2.55, 0.75, 20.65], [1.27, 1.47, 22.71], [3.78, 1.45, 2.06], [5.04, 0.72, 4.13], [3.76, -0.02, 6.18], [3.78, 1.45, 8.21], [4.51, 0.32, 11.4], [5.08, 0.76, 14.41], [3.83, 1.49, 16.51], [3.82, 0.03, 18.58], [5.07, 0.75, 20.65], [3.8, 1.47, 22.71], [5.05, 3.64, 2.07], [6.3, 2.91, 4.14], [5.03, 2.17, 6.2], [5.02, 3.62, 8.26], [6.28, 2.89, 10.35], [5.14, 2.32, 12.47], [6.37, 2.97, 14.5], [5.08, 3.69, 16.53], [5.08, 2.22, 18.58], [6.33, 2.94, 20.65], [5.06, 3.66, 22.71], [5.04, -0.74, 2.07], [6.3, -1.47, 4.13], [5.02, -2.2, 6.18], [5.02, -0.75, 8.25], [6.24, -1.4, 10.35], [5.06, -2.08, 12.39], [6.35, -1.43, 14.5], [5.08, -0.69, 16.51], [5.08, -2.16, 18.58], [6.34, -1.44, 20.65], [5.06, -0.72, 22.71], [6.31, 1.45, 2.07], [7.56, 0.72, 4.13], [6.29, -0.01, 6.21], [6.26, 1.43, 8.3], [7.5, 0.73, 10.35], [6.49, 0.02, 12.5], [7.64, 0.77, 14.51], [6.34, 1.49, 16.53], [6.34, 0.02, 18.58], [7.6, 0.75, 20.65], [6.33, 1.47, 22.71], [7.57, 3.64, 2.06], [8.82, 2.91, 4.12], [7.55, 2.17, 6.2], [7.52, 3.62, 8.25], [8.78, 2.85, 10.32], [7.62, 2.23, 12.42], [8.9, 2.96, 14.47], [7.62, 3.68, 16.54], [7.6, 2.21, 18.59], [8.86, 2.94, 20.65], [7.59, 3.66, 22.71], [7.57, -0.74, 2.07], [8.83, -1.47, 4.12], [7.54, -2.2, 6.18], [7.54, -0.74, 8.27], [8.77, -1.42, 10.33], [7.62, -2.16, 12.42], [8.89, -1.43, 14.47], [7.62, -0.71, 16.54], [7.61, -2.17, 18.6], [8.87, -1.44, 20.65], [7.59, -0.72, 22.71], [8.84, 1.45, 2.06], [10.09, 0.71, 4.12], [8.82, -0.02, 6.19], [8.8, 1.43, 8.26], [10.07, 0.68, 10.31], [8.92, 0.03, 12.41], [10.16, 0.78, 14.48], [8.88, 1.5, 16.54], [8.87, 0.02, 18.6], [10.13, 0.75, 20.65], [8.86, 1.47, 22.71], [10.1, 3.64, 2.06], [11.35, 2.91, 4.12], [10.07, 2.16, 6.17], [10.06, 3.59, 8.18], [11.33, 2.76, 10.24], [10.15, 2.23, 12.4], [11.41, 2.98, 14.44], [10.15, 3.68, 16.52], [10.14, 2.22, 18.59], [11.4, 2.94, 20.65], [10.12, 3.66, 22.71], [10.1, -0.74, 2.06], [11.36, -1.48, 4.12], [10.08, -2.21, 6.17], [10.08, -0.75, 8.24], [11.4, -1.47, 10.35], [10.19, -2.16, 12.44], [11.41, -1.41, 14.48], [10.14, -0.69, 16.53], [10.14, -2.16, 18.59], [11.39, -1.44, 20.65], [10.12, -0.72, 22.71], [11.37, 1.45, 2.06], [12.62, 0.72, 4.12], [11.35, -0.03, 6.17], [11.34, 1.41, 8.21], [12.63, 0.7, 10.32], [11.41, 0.06, 12.4], [12.68, 0.78, 14.46], [11.41, 1.5, 16.53], [11.4, 0.03, 18.59], [12.66, 0.75, 20.65], [11.38, 1.47, 22.71], [13.89, 1.46, 2.06], [15.14, 0.72, 4.12], [13.87, -0.0, 6.19], [13.86, 1.46, 8.26], [15.08, 0.75, 10.32], [13.93, 0.08, 12.41], [15.22, 0.77, 14.48], [13.94, 1.48, 16.53], [13.93, 0.02, 18.6], [15.19, 0.75, 20.65], [13.91, 1.47, 22.71], [2.47, 0.69, 10.29]]}, "run_times": ["search for forms and paths on the learned potential PET-MAD, 12 runs (107 to 144 atoms): 2 to 1,559 s each on 8 vCPUs (AMD EPYC, Intel Xeon).", "search for forms and paths on the learned potential PET-MAD, 2 runs (143 to 145 atoms): 267 to 5,346 s each on 16 vCPUs (Intel Xeon).", "force constants on the learned potential PET-MAD, from which DFT's optimiser starts, 8 runs (143 to 144 atoms): 40 to 100 s each on 8 vCPUs (AMD EPYC, Intel Xeon).", "r²SCAN relaxations of forms, paths and saddles in the DFT code, 10 runs (143 to 144 atoms): 11 to 123 s each on one H100.", "r²SCAN single point, with a search for lower electronic states, in the DFT code, 14 runs (107 to 144 atoms): 37 to 69 s each on one H100.", "PBEsol stresses of the perfect crystal, for its lattice, in the DFT code (1 atoms): 4 s on 16 vCPUs (AMD EPYC).", "PBEsol single point, with a search for lower electronic states, in the DFT code, 5 runs (143 to 144 atoms): 25 to 30 s each on one H100.", "RPBE stresses of the perfect crystal, for its lattice, in the DFT code (1 atoms): 5 s on 16 vCPUs (AMD EPYC).", "RPBE single point, with a search for lower electronic states, in the DFT code, 5 runs (143 to 144 atoms): 25 to 39 s each on one H100.", "r²SCAN single point, with a search for lower electronic states, in the DFT code, 2 runs (108 to 144 atoms): 371 to 880 s each on 16 vCPUs (AMD EPYC).", "PBEsol single point, with a search for lower electronic states, in the DFT code (144 atoms): 567 s on 16 vCPUs (AMD EPYC).", "RPBE single point, with a search for lower electronic states, in the DFT code (144 atoms): 441 s on 16 vCPUs (AMD EPYC).", "r²SCAN relaxations of forms, paths and saddles in the DFT code, 4 runs (107 to 108 atoms): 208 to 390 s each on 8 vCPUs (AMD EPYC 9755).", "PBEsol single point, with a search for lower electronic states, in the DFT code, 4 runs (107 to 108 atoms): 311 to 662 s each on 8 vCPUs (AMD EPYC, AMD EPYC 9755).", "RPBE single point, with a search for lower electronic states, in the DFT code, 4 runs (107 to 108 atoms): 339 to 1,327 s each on 8 vCPUs (AMD EPYC, AMD EPYC 9755)."]}